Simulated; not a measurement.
{"formula": "KBaPSe4", "space_group": "Pnma", "property": "band gap under pressure", "method": {"name": "r²SCAN+rVV10, from cells of slightly less and more volume with the shape and atoms relaxed, at 0 K", "program": "dft", "known_error": "In our tests of r²SCAN on nine mostly stiff crystals without moments, the gap's dE/d ln V was on average 1.0 eV from the measured one and its dE/dP 7 meV per GPa, though a soft crystal's error per GPa can be many times that."}, "notes": ["The remaining notes are on the crystal's structure and ground state.", "The gap in r²SCAN+rVV10 is typically 20 to 30% too narrow, by our tests."], "structure": {"cell": {"a": 12.119, "b": 6.987, "c": 10.219}, "sites": [["K", "4c", 0.1211, 0.25, 0.1683], ["Ba", "4c", 0.1448, 0.25, 0.6156], ["P", "4c", 0.3206, 0.25, 0.897], ["Se", "4c", 0.4202, 0.25, 0.0788], ["Se", "4c", 0.4189, 0.25, 0.7154], ["Se", "8d", 0.2142, 0.5043, 0.893]], "relaxed_in": "r²SCAN+rVV10", "starting_structure": "a measured one from the Crystallography Open Database"}, "values": {"gap_slope_with_pressure_meV_per_GPa": -187, "gap_slope_with_log_volume_eV": 3.46, "least_direct_gap_slope_with_log_volume_eV": 3.49, "hydrostatic_bulk_modulus_GPa": 18.6}, "ground_state": {"method": "r²SCAN+rVV10", "program": "dft", "energy_above_hull_meV_per_atom": 0, "band_gap_eV": 1.44, "magnetic_order": "none"}, "notes_on_the_results": {"notes": ["With 2% less and more volume (steps of 0.02 in ln V), and the shape and atoms relaxed, the pressure changes by +0.39 and −0.35 GPa, which is a bulk modulus of 18.6 GPa. Each 1% of volume changes a by 0.71%, b by 0.27% and c by 0.02%.", "The r²SCAN+rVV10 gap changes by −70 meV when squeezed and by +69 meV when stretched, so dE/d ln V is 3.46 eV and dE/dP is −186.7 meV per GPa.", "The least direct gap changes by −70 meV when squeezed and by +69 meV when stretched, so its dE/d ln V is 3.49 eV and its dE/dP is −188.0 meV per GPa."]}, "run_times": {"this_property": ["r²SCAN+rVV10 relaxation in a fixed cell, 8 runs (28 atoms, 54 k-points): from 19 s (3 steps) to 96 s (6 steps) on 16 vCPUs, summing to 5.5 min.", "r²SCAN+rVV10 single point with band energies, 3 runs (28 atoms, 12 k-points): from 11 s (bands at 19 k-points) to 20 s (bands at 20 k-points) on 16 vCPUs, summing to 43 s.", "Together these used 1.7 vCPU-hours."]}}